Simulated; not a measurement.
{"formula": "Ti2V5W5", "space_group": "P3m1", "property": "plasma frequency and Fermi velocity", "method": {"name": "r²SCAN", "program": "The DFT code and BoltzTraP2 26.3.1", "known_error": "In our tests on 28 metals, its plasma frequencies missed the measured ones by 13% in the median and were mostly too high, most of all in the magnets Fe and FeSn, at 1.7 and 2.6 times the measured."}, "notes": ["BoltzTraP2 interpolated the bands from 2234 irreducible k-points. The sums over the Fermi surface are at 300 K, without spin–orbit coupling. The plasma frequency is Drude's, unscreened. All electrons are taken to have one mean free path λ, which isn't calculated. Correlations that make electrons heavier are left out.", "These are the figures of the magnetic order that is given, and can change much with that order.", "The remaining notes are on the crystal's structure and ground state.", "r²SCAN can give a metal moments that are too large, or that the real one lacks, and can choose the wrong order."], "values": {"plasma_frequency_eV": 4.63, "rms_fermi_velocity_1e5_m_per_s": 3.89, "resistivity_times_mean_free_path_1e-16_ohm_m2": 10.1, "lowest_plasma_frequency_eV": 4.6, "highest_plasma_frequency_eV": 4.7, "resistivity_times_mean_free_path_along_best_axis_1e-16_ohm_m2": 10.1, "resistivity_times_mean_free_path_along_worst_axis_1e-16_ohm_m2": 10.1, "spin_polarisation_of_current_percent": 26}, "structure": {"cell": {"a": 4.387, "c": 10.771}, "sites": [["Ti", "1a", 0, 0, 0], ["Ti", "1a", 0, 0, 0.4971], ["V", "1a", 0, 0, 0.2478], ["V", "1a", 0, 0, 0.7459], ["V", "1b", "1/3", "2/3", 0.4087], ["V", "1b", "1/3", "2/3", 0.6595], ["V", "1c", "2/3", "1/3", 0.0868], ["W", "1b", "1/3", "2/3", 0.1623], ["W", "1b", "1/3", "2/3", 0.9113], ["W", "1c", "2/3", "1/3", 0.3331], ["W", "1c", "2/3", "1/3", 0.5827], ["W", "1c", "2/3", "1/3", 0.8318]], "relaxed_in": "r²SCAN", "starting_structure": "a calculated one from the Alexandria database"}, "ground_state": {"method": "r²SCAN", "program": "dft", "energy_above_hull_meV_per_atom": 29, "magnetic_order": "ferrimagnetic"}, "notes_on_the_results": {"notes": ["The plasma frequency is 4.60 eV in the ab plane and 4.70 along c, with a root mean square of 4.63.", "The mean plasma frequency is 3.68 eV for the majority spin and 2.82 eV for the minority spin, which add in squares. In these sums the two spins have 0.35 and 0.46 states per eV and atom, with root-mean-square velocities of 4.71 and 3.14 × 10⁵ m/s. With one relaxation time, the current's spin polarisation is 26%, in favour of the majority spin."]}, "run_times": {"this_property": ["r²SCAN single point with band energies, 13 runs (12 atoms, 576 k-points, spin-polarised): from 31 s (bands at 60 k-points) to 85 s (bands at 320 k-points) on 16 vCPUs, summing to 13 min.", "BoltzTraP2, band interpolation and Boltzmann transport, 5 runs (12 atoms, 21 bands): from 5 s (60 irreducible k-points) to 40 s (2,234 irreducible k-points) on 4 vCPUs (AMD EPYC), summing to 70 s.", "Together these used 3.5 vCPU-hours."]}}